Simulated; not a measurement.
{"formula": "MgMnO2", "space_group": "R-3m", "property": "infrared spectrum", "method": {"name": "r²SCAN+U (U = 1.7 eV on Mn), from the harmonic vibrations at Γ and the Born charges, with those charges from Berry phases, and with the electronic permittivity in HSE06", "program": "dft", "known_error": "In our tests of r²SCAN on 200 measured infrared and Raman lines of 41 crystals, half of the frequencies were within 1.6% and nine in ten within 7%, soft ones worst, but no intensity was compared with a measurement; none of those tests was on a magnet."}, "notes": ["In our tests HSE06's electronic permittivity was 5% below the measured one in MnO, and 7 to 25% below PBEsol+U's in four oxides.", "By symmetry, the optical modes are A1g + Eg, seen in Raman spectra alone; and 2A2u + 2Eu, seen in infrared spectra alone.", "Only a few kinds of bond are examined in naming a mode's motion, so it may also stretch others.", "The magnetic order has less symmetry than the atoms, and the modes are averaged over its domains, so any splitting that it causes is left out.", "The lines are at their harmonic, transverse frequencies. Stability away from Γ wasn't calculated. Intensities are areas, averaged over directions and for a mole of the formula as it's written. A relative one has the largest as 100, and is null where symmetry forbids the line. Brackets give the direction of the field that is absorbed. Only the main shares of the kinetic energy are given.", "The remaining notes are on the crystal's structure and ground state.", "In our tests on oxides of divalent Mn or Ni, the gap in r²SCAN with a U was mostly too narrow, by up to 1.8 eV.", "r²SCAN+U can choose the wrong magnetic order, or give one to a crystal that really has none."], "caution": "The crystal's structure or ground state is in some doubt; see the notes after the results.", "structure": {"cell": {"a": 3.049, "c": 15.12}, "sites": [["Mg", "3a", 0, 0, 0], ["Mn", "3b", 0, 0, 0.5], ["O", "6c", 0, 0, 0.2553]], "relaxed_in": "r²SCAN+U (U = 1.7 eV on Mn)", "starting_structure": "a calculated one from the Alexandria database"}, "values": {"infrared_active_lines": 4, "strongest_line_cm-1": 342, "its_intensity_km_per_mol": 1511, "total_intensity_km_per_mol": 2599, "highest_polar_longitudinal_frequency_cm-1": 652, "lines": [{"frequency_cm-1": 181, "symmetry": "Eu (⊥ c)", "relative_intensity": 12, "raman_active": false, "kinetic_energy": "Mn 49%, Mg 34%, O 17%"}, {"frequency_cm-1": 303, "symmetry": "A2u (∥ c)", "relative_intensity": 48, "raman_active": false, "kinetic_energy": "O 68%, Mn 30%", "motion": "stretches Mn–O"}, {"frequency_cm-1": 314, "symmetry": "Eg", "relative_intensity": null, "raman_active": true, "kinetic_energy": "O 100%"}, {"frequency_cm-1": 342, "symmetry": "Eu (⊥ c)", "relative_intensity": 100, "raman_active": false, "kinetic_energy": "O 54%, Mg 44%", "motion": "stretches Mg–O"}, {"frequency_cm-1": 440, "symmetry": "A2u (∥ c)", "relative_intensity": 12, "raman_active": false, "kinetic_energy": "Mg 77%, Mn 21%"}, {"frequency_cm-1": 545, "symmetry": "A1g", "relative_intensity": null, "raman_active": true, "kinetic_energy": "O 100%", "motion": "stretches Mn–O and Mg–O"}]}, "ground_state": {"method": "r²SCAN+U", "program": "dft", "energy_above_hull_meV_per_atom": 18, "magnetic_order": "antiferromagnetic"}, "notes_on_the_results": {"notes": ["The Born charges, as means over directions and each element's atoms, are 2.14 for Mg, 2.26 for Mn and −2.20 for O.", "The remaining notes are on the crystal's structure and ground state.", "A non-collinear magnetic order, of which none was calculated, is likely to be lower.", "In its magnetic order, a distortion shifts atoms by up to 0.03 Å, which is averaged out in the structure that is given."]}, "run_times": {"this_property": ["r²SCAN+U finite-difference Γ-point phonons with their ground state (16 atoms, 5×5×5 k-mesh, spin-polarised): 2.1 min on 16 vCPUs (AMD EPYC).", "r²SCAN+U single point with Berry-phase polarisation, 13 runs (16 atoms, 180 k-points, spin-polarised): 7 to 31 s each on 16 vCPUs, summing to 4.3 min.", "HSE06 single point (16 atoms, 36 k-points, spin-polarised): 22 s on 16 vCPUs (AMD EPYC).", "HSE06 DFPT permittivity and Born charges with their ground state (16 atoms, 36 k-points, further k-points of its own for the field's response, spin-polarised): 4.8 min on 16 vCPUs (AMD EPYC).", "Together these used 3.1 vCPU-hours."]}}